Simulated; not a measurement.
{"formula": "Mg3WO6", "space_group": "R-3", "property": "point defect", "of": {"defect": "Sm on Mg's site"}, "method": {"name": "r²SCAN supercell at one k-point, searched from several starting structures in PBEsol, relaxed in VASP, given its energies by single points in our DFT code, corrected for its size, and set against HSE06's band edges, with the 4f electrons of Sm held in the core, as many as Sm³⁺ has", "program": "VASP 6.6.1 for the supercells' structures, with our DFT code for their energies, our DFT code for the band edges and the permittivity, and pydefect 0.10.1 for the correction", "known_error": "This sort of defect wasn't checked systematically, but donors' levels deeper than 0.1 eV were 0.4 eV from measured ones on average, and anion vacancies' 0.6 eV; any level at which the 4f shell of Sm gains or loses an electron is missing, and so is any charge that needs one; formation energies were 0.5 eV off for Schottky and Frenkel pairs, nearly all in halides, and a like calculation of neutral oxygen vacancies was 0.8 eV off. All those tests but the oxygen vacancies' had VASP's energies for the supercells, and not our DFT code's. The cells weren't relaxed again in our DFT code, which would usually change the energies only slightly. A capture's relaxation and emission peak are more sensitive to that."}, "notes": ["Charges from +1 to −1 were calculated, in a supercell of 80 atoms whose images lie 10.2 Å apart. There, at one mean-value k-point, away from Γ, VASP relaxed ten defect structures with PBEsol, and then, with r²SCAN, the best at each charge that the defect held. A relaxation stops, often at its first step in the second functional, once it is predicted to gain under 4 meV more in the first or 8 meV in the second, and that gain is counted. One that runs out of steps may have up to 50 meV left. The size correction (after Kumagai and Oba) uses a static permittivity of 15 to 22 by axis.", "Only the nearest neighbours are listed, so longer bonds may be left out. In such a compound of W, HSE06's gap may be too wide as well as too narrow, and the levels' depths err with it. The edges' error also passes into the formation energies of charged states, and of those with a shallow or localised carrier.", "The remaining notes are on the crystal's structure and ground state.", "In a wide-gap oxide of Ti, V, Nb, Ta, Mo or W, the gap in r²SCAN is typically 0 to 15% below the measured edge of absorption, by our tests.", "With spin–orbit coupling a gap in r²SCAN is usually too narrow, so it needn't be nearer the real one than the gap without."], "caution": "Some of these results are doubtful; see the notes after them.", "structure": {"cell": {"a": 8.619, "c": 10.155}, "sites": [["Mg", "18f", 0.0423, 0.2698, 0.2075], ["W", "3a", 0, 0, 0], ["W", "3b", 0, 0, 0.5], ["O", "18f", 0.0211, 0.1862, 0.8859], ["O", "18f", 0.0248, 0.1979, 0.3974]], "relaxed_in": "r²SCAN", "starting_structure": "a calculated one from the Alexandria database"}, "values": {"host_band_gap_eV": 4.81, "stable_charges": [1, 0], "further_charges_may_be_stable": true, "transition_levels": [{"charges": "+1/0", "above_valence_band_eV": 3.64, "below_conduction_band_eV": 1.17, "kind": "electron localised at the defect"}], "formation_energy_with_fermi_level_at_valence_band_top_eV": {"+1": -2.56, "0": 1.08}, "formation_energy_with_fermi_level_in_mid_gap_eV": -0.16, "growth_for_these_energies": {"favours_the_defect": "most", "chemical_potentials_from_elements_at_0_K_eV": {"Sm": -4.74, "Mg": -2.62}, "in_equilibrium_with": ["the phases into which the crystal would decompose, in its place", "elemental W", "solid MgO from the Materials Project", "solid MgWO₄ from the Materials Project", "solid Sm₂WO₆ from the Materials Project"]}, "unpaired_electrons_outside_4f_shells": {"+1": 0, "0": 1}, "capture_of_a_carrier": {"charge_before": 0, "captures": "hole", "zero_phonon_line_eV": 3.64, "relaxation_energy_eV": 0.98, "mean_phonon_energy_meV": 80, "huang_rhys_factor": 12.3, "classical_barrier_to_nonradiative_capture_eV": 1.79, "emission_peak_if_radiative_eV": 2.65, "emission_width_at_300_K_eV": 0.69}}, "ground_state": {"method": "r²SCAN", "program": "our DFT code", "energy_above_hull_meV_per_atom": 33, "magnetic_order": "none"}, "notes_on_the_results": {"notes": ["Aligned by the mean electrostatic potential, HSE06's valence-band top lies 0.76 eV below r²SCAN's, and its conduction-band bottom 0.40 eV above r²SCAN's, whose gap is 3.65 eV with the supercell's settings. These values leave out spin–orbit coupling, which narrows the ground state's gap by 0.10 eV. Unless it is said below, a deep level stays put while those edges move, so its depth changes by that edge's shift.", "The formation energies and levels are from single points in our DFT code with r²SCAN, at the same k-point, on the structures that VASP relaxed: the perfect cell's and the defect's at a charge of +1, and also as the trapped electron distorts it. The elements' energies are our DFT code's too, as the chemical potentials are. The structures, the spins, the orbitals that decide which states count and the relaxation that follows a capture are VASP's. So are r²SCAN's own gap and band edges above, and the energy by which the perfect crystal traps a carrier, which therefore compares only roughly with the energies here. Our DFT code holds the 4f electrons of Sm in the core too, with an f projector that was set by agreement with VASP.", "At the level (+1/0) the electron is localised on a single W (one with 6 O neighbours). Its energy is taken from the orbital that it fills, in the distorted cell with that orbital empty, since r²SCAN would spread it out, and moves with the conduction-band bottom from r²SCAN to HSE06. It isn't known whether the defect can turn negative, since no starting structure put a second electron into the first one's distortion.", "At a charge of +1, it has 6 O at 2.19 to 2.35 Å, where Mg had 6 O at 2.01 to 2.22 Å. At a charge of 0 the defect has the localised electron. 69% of its orbital is on one W, with 6% on one O nearby. The W's 6 bonds to O, of 1.87 to 1.97 Å, lengthen by between 0.00 and 0.07 Å.", "These energies put the crystal 33 meV per atom above its competing phases of other formulas, so it is taken as level with them, which narrows the chemical potentials' range or fixes them.", "At a charge of 0 the defect can capture a hole from the valence-band top, which frees 3.64 eV. The atoms then move, by 1.8 amu^½ Å in mass-weighted distance, and give 0.98 eV to phonons, so the emission peaks at 2.65 eV. Of that relaxation, 0.38 eV is the correction for the cell's size, mostly for the ions' polarisation beyond it. The motion and its forces are only those within the cell. By the forces that set off that motion, the phonons' mean energy is 80 meV, and so the Huang–Rhys factor is 12. That makes the band 0.66 eV wide at half its height in the cold, and 0.69 eV at 300 K. The two states' parabolas cross 1.8 eV up, which is the classical barrier to capture without light. Any error in HSE06's gap passes into these energies. Stiff modes rule the phonons' mean energy, so the Huang–Rhys factor is a lower bound. This isn't the light of a transition within Sm's own d or f shells, which wasn't calculated. The hole is taken from its band's edge, though by this method it first traps itself in this crystal, by 1.02 eV, which would lower the zero-phonon line by as much. In our tests in GaN, this method's emission peaks were 0.15 to 0.9 eV too low.", "The 4f electrons of Sm are held in the core, so any band edge, level or trapping that they would bring is left out. At a charge of −1 the extra electrons spread widely from each of the search's usual starting structures that settled in PBEsol, whose conduction band lies too low. A DX centre isn't ruled out.", "By this method an electron also traps itself in the perfect crystal, by 0.83 eV, so no more than the rest of its depth binds it to the defect.", "O₂ is taken as no richer than at 1000 K and 1 bar, and all else is at 0 K. With the Fermi level less than 2.56 eV above the valence-band top its energy is below zero, so it would form until it had pushed the Fermi level back."]}, "run_times": {"this_property": ["Our DFT code, r²SCAN single point (20 atoms, 54 k-points): 12 s on 4 vCPUs (AMD EPYC).", "Our DFT code, HSE06 single point with band energies (20 atoms, 3×3×3 k-mesh, bands at 5 k-points): 60 s on 16 vCPUs (AMD EPYC).", "Our DFT code, r²SCAN single point with band energies (20 atoms, 108 k-points, bands at 4 k-points): 12 s on 4 vCPUs (AMD EPYC).", "Our DFT code, r²SCAN DFPT Γ-point phonons, permittivity and Born charges with their ground state (20 atoms, 54 k-points, further k-points of its own for the field's response): 34 s on 16 vCPUs (AMD EPYC).", "pydefect, finite-size charge corrections, 18 runs: 2 to 5 s each on 4 vCPUs, summing to 48 s.", "Our DFT code, r²SCAN single point, 2 runs (80 atoms, 1 k-point, charged cell): 8 to 14 s each on 16 vCPUs (Intel Xeon).", "Our DFT code, r²SCAN single point (80 atoms, 1 k-point): 37 s on 4 vCPUs (Intel Xeon).", "Our DFT code, r²SCAN single point with band energies (20 atoms, 108 k-points, bands at 14 k-points): 25 s on 4 vCPUs (Intel Xeon).", "Its runs, timed or not, include those on the perfect crystal, and any on an element, but not those behind its hull of competing phases."]}}